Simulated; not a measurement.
{"conductor": "W (bcc)", "boundary": "Σ3 (112)[1-10] symmetric tilt boundary (the coherent twin)", "disorientation_deg": 60.0, "guest": "C", "series": ["The resistance that guests add to the Σ3 (112)[1-10] symmetric tilt boundary of W (bcc)", "The resistance that C adds to conductors' grain boundaries"], "method": "Landauer transmission at zero bias between two semi-infinite perfect crystals, from plane-wave PAW DFT in our DFT code, in r²SCAN, PBEsol, LAK (the meta-GGA of Lebeda, Aschebrock and Kümmel) and PBEsol+SOC (with spin–orbit coupling), all on one structure. The junction's potential comes from a slab of 40 atoms, with about 15 Å or more of each crystal, k-points that span 38 Å or more, a Gaussian smearing of 0.1 eV and no search for lower electronic states. Each crystal's potential comes from a bulk run of its own. The plane waves fade out smoothly around 390 eV in r²SCAN, 390 eV in PBEsol, 570 eV in LAK and 390 eV in PBEsol+SOC. The conductance per area, G, is averaged over the electrons' energies at 300 K, with the atoms at rest, and is summed over 2,981 inequivalent k-points in r²SCAN, which the program refined. With G₁ and G₂ the perfect crystals' ballistic conductances, the specific resistance is 1/G − (1/G₁ + 1/G₂)/2, a formula that takes the arriving electrons' directions to be randomised. 1 fΩ m² is 10⁻¹⁵ Ω m². Those sizes and methods are of the cell with 8.13 guests per nm². The clean boundary has the same cutoffs, in its own repeat.", "structure_found_by": "The clean boundary is flat, ordered and at 0 K. 3,727 trials on interatomic potentials, ranked by the learned potential PET-MAD, proposed its forms. r²SCAN relaxed the best in a periodic bicrystal, whose boundaries are about 13 Å apart, and this is the lowest that ended soundly, or the simplest that ties with it. It was then set between two perfect crystals at r²SCAN's lattice, which were held at the offset of that bicrystal's grains, and r²SCAN relaxed the 19 Å between them again, in a slab with about 7 Å or more of each. At 1.36 guests per nm², a learned potential proposed the guest's sites, r²SCAN relaxed 7 of them, and the lowest sound one was taken. Each denser cell starts from that site in a smaller repeat, with no new search, so it needn't be the lowest form at its coverage, and whether it would form wasn't calculated. Every cell was relaxed as a bicrystal with guests at one of its two boundaries, whose grains could part and slide, and then between perfect crystals as the clean one was. The guests are an ordered array, and not a random one. The dilute guest had no moment over 0.1 μB, so no cell has spin.", "tests": "On 15 ordered grain boundaries in 11 conductors, 25 Å of each crystal in the slab changed the resistance by at most 0.5%. Relaxing a region about 10 Å thicker around each of those boundaries changed its resistance by at most 2%. As a second code, SIESTA with TBtrans repeated 200 of our smaller ordered boundaries in PBEsol, on the same structures and by the same formula. Of those, 95 had a guest, and 183 were drawn at random. It gave no result on 2 more. Our DFT code's whole resistance differed from SIESTA's by a median 1.3%, and by at most 20%. In seven null tests, in which the guest was the host's own atom in a shaken supercell, the resistance came within 1.5% of the clean boundary's, and our margin for a real change is twice that. Without the refined run, what the guests add in the main method moved by a median 0.2% of the clean boundary's resistance, and by at most 3%, in 51 cells of 19 cases. A null test at copper's coherent twin was then 3.6% off, so without that run the margin is 7% at a boundary that reflects under a tenth.", "lab_check": "We found no usable measurement of what a known amount of an impurity adds to a boundary's resistance. On elemental metals' clean boundaries this method missed its lab check, as in earlier studies, since real polycrystals resisted up to several times as much.", "the_dilute_site": {"about": "In r²SCAN, PBEsol and RPBE, on r²SCAN's structures, scaled to each method's lattice, at a fixed length and at 0 K. A negative energy favours the boundary over the guest's lowest site in the bulk. In 20 tests, twice the area moved such an energy by about 0.04 eV on average (3 to 6% of the mean size), and by 0.2 eV at most. The lab check above isn't of these energies.", "sort": "an added atom", "distance_from_the_boundary's_plane_A": 0.0, "segregation_energy_eV": {"r²SCAN": -1.7, "PBEsol": -1.67, "RPBE": -1.56}}, "by_coverage": [{"guests_per_nm2": 1.36, "guests'_spacing_along_their_rows_and_between_those_A": [9.0, 8.2], "doubts": ["Some of these results are doubtful; see the notes after them."], "results": {"r²SCAN": {"specific_resistance_fOhm_m2": 1.02, "conductance_per_fOhm_m2": 0.452, "perfect_crystal's_ballistic_conductance_per_fOhm_m2": 0.838, "percent_of_channels_reflected": 46.1, "program's_estimate_of_the_k_sum's_error_in_the_conductance_percent": 0.7}, "PBEsol": {"specific_resistance_fOhm_m2": 0.962, "conductance_per_fOhm_m2": 0.4883, "perfect_crystal's_ballistic_conductance_per_fOhm_m2": 0.921, "percent_of_channels_reflected": 47.0, "program's_estimate_of_the_k_sum's_error_in_the_conductance_percent": 0.7}, "LAK": {"specific_resistance_fOhm_m2": 1.13, "conductance_per_fOhm_m2": 0.3997, "perfect_crystal's_ballistic_conductance_per_fOhm_m2": 0.731, "percent_of_channels_reflected": 45.3, "program's_estimate_of_the_k_sum's_error_in_the_conductance_percent": 0.7}, "PBEsol+SOC": {"specific_resistance_fOhm_m2": 1.17, "conductance_per_fOhm_m2": 0.4077, "perfect_crystal's_ballistic_conductance_per_fOhm_m2": 0.782, "percent_of_channels_reflected": 47.9, "program's_estimate_of_the_k_sum's_error_in_the_conductance_percent": 0.8}}, "clean_boundary's_specific_resistance_fOhm_m2": {"r²SCAN": 0.995, "PBEsol": 0.964, "LAK": 1.11, "PBEsol+SOC": 1.19}, "added_resistance_fOhm_m2": {"r²SCAN": 0.024, "PBEsol": -0.002, "LAK": 0.03, "PBEsol+SOC": -0.02}, "added_as_percent_of_the_clean": {"r²SCAN": 2, "PBEsol": 0, "LAK": 3, "PBEsol+SOC": -1}, "agreement": "The change is within our margin of 3% in every method.", "in_r²SCAN": {"guest's_neighbours_within_1.25_times_its_shortest_bonds_A": {"W": [2.04, 2.04, 2.07, 2.07, 2.22, 2.22]}, "widening_over_the_clean_boundary_A": 0.06, "grains'_slide_from_the_start_A": 0.0, "largest_change_in_a_distance_under_3.5_A_from_the_start_A": 0.02, "guest's_Bader_charge_e": -1.73}, "notes_on_the_results": {"doubts": ["In r²SCAN and PBEsol and LAK and PBEsol+SOC this cell or the clean one lacks the second, refined self-consistent run, so their difference is less sure.", "In the transmission's longer slab r²SCAN leaves a force of 0.11 eV/Å on a relaxed atom."]}}, {"guests_per_nm2": 2.71, "guests'_spacing_along_their_rows_and_between_those_A": [5.3, 7.0], "doubts": ["Some of these results are doubtful; see the notes after them."], "results": {"r²SCAN": {"specific_resistance_fOhm_m2": 1.23, "conductance_per_fOhm_m2": 0.4133, "perfect_crystal's_ballistic_conductance_per_fOhm_m2": 0.837, "percent_of_channels_reflected": 50.6, "program's_estimate_of_the_k_sum's_error_in_the_conductance_percent": 0.7}, "PBEsol": {"specific_resistance_fOhm_m2": 1.13, "conductance_per_fOhm_m2": 0.4517, "perfect_crystal's_ballistic_conductance_per_fOhm_m2": 0.921, "percent_of_channels_reflected": 50.9, "program's_estimate_of_the_k_sum's_error_in_the_conductance_percent": 0.7}, "LAK": {"specific_resistance_fOhm_m2": 1.38, "conductance_per_fOhm_m2": 0.3636, "perfect_crystal's_ballistic_conductance_per_fOhm_m2": 0.731, "percent_of_channels_reflected": 50.3, "program's_estimate_of_the_k_sum's_error_in_the_conductance_percent": 0.6}, "PBEsol+SOC": {"specific_resistance_fOhm_m2": 1.36, "conductance_per_fOhm_m2": 0.3783, "perfect_crystal's_ballistic_conductance_per_fOhm_m2": 0.781, "percent_of_channels_reflected": 51.6, "program's_estimate_of_the_k_sum's_error_in_the_conductance_percent": 0.8}}, "clean_boundary's_specific_resistance_fOhm_m2": {"r²SCAN": 0.995, "PBEsol": 0.964, "LAK": 1.11, "PBEsol+SOC": 1.19}, "added_resistance_fOhm_m2": {"r²SCAN": 0.23, "PBEsol": 0.164, "LAK": 0.28, "PBEsol+SOC": 0.17}, "added_as_percent_of_the_clean": {"r²SCAN": 23, "PBEsol": 17, "LAK": 25, "PBEsol+SOC": 15}, "agreement": "All 4 methods with a value have it raise the resistance, by 15% to 25%.", "in_r²SCAN": {"guest's_neighbours_within_1.25_times_its_shortest_bonds_A": {"W": [2.05, 2.05, 2.07, 2.07, 2.2, 2.2]}, "widening_over_the_clean_boundary_A": 0.12, "grains'_slide_from_the_start_A": 0.01, "largest_change_in_a_distance_under_3.5_A_from_the_start_A": 0.26, "guest's_Bader_charge_e": -1.74}, "notes_on_the_results": {"doubts": ["In r²SCAN and PBEsol and LAK and PBEsol+SOC this cell or the clean one lacks the second, refined self-consistent run, so their difference is less sure.", "In the transmission's longer slab r²SCAN leaves a force of 0.11 eV/Å on a relaxed atom."]}}, {"guests_per_nm2": 8.13, "guests'_spacing_along_their_rows_and_between_those_A": [2.7, 4.5], "doubts": ["Some of these results are doubtful; see the notes after them."], "results": {"r²SCAN": {"specific_resistance_fOhm_m2": 1.6, "conductance_per_fOhm_m2": 0.3579, "perfect_crystal's_ballistic_conductance_per_fOhm_m2": 0.837, "percent_of_channels_reflected": 57.2, "program's_estimate_of_the_k_sum's_error_in_the_conductance_percent": 0.6}, "PBEsol": {"specific_resistance_fOhm_m2": 1.52, "conductance_per_fOhm_m2": 0.3843, "perfect_crystal's_ballistic_conductance_per_fOhm_m2": 0.921, "percent_of_channels_reflected": 58.3, "program's_estimate_of_the_k_sum's_error_in_the_conductance_percent": 0.6}, "LAK": {"specific_resistance_fOhm_m2": 1.65, "conductance_per_fOhm_m2": 0.3312, "perfect_crystal's_ballistic_conductance_per_fOhm_m2": 0.731, "percent_of_channels_reflected": 54.7, "program's_estimate_of_the_k_sum's_error_in_the_conductance_percent": 0.6}, "PBEsol+SOC": {"specific_resistance_fOhm_m2": 1.7, "conductance_per_fOhm_m2": 0.3357, "perfect_crystal's_ballistic_conductance_per_fOhm_m2": 0.781, "percent_of_channels_reflected": 57.0, "program's_estimate_of_the_k_sum's_error_in_the_conductance_percent": 0.7}}, "clean_boundary's_specific_resistance_fOhm_m2": {"r²SCAN": 0.995, "PBEsol": 0.964, "LAK": 1.11, "PBEsol+SOC": 1.19}, "added_resistance_fOhm_m2": {"r²SCAN": 0.604, "PBEsol": 0.552, "LAK": 0.55, "PBEsol+SOC": 0.51}, "added_as_percent_of_the_clean": {"r²SCAN": 61, "PBEsol": 57, "LAK": 49, "PBEsol+SOC": 43}, "agreement": "All 4 methods with a value have it raise the resistance, by 43% to 61%.", "in_r²SCAN": {"guest's_neighbours_within_1.25_times_its_shortest_bonds_A": {"W": [2.08, 2.08, 2.08, 2.08, 2.24, 2.24]}, "widening_over_the_clean_boundary_A": 0.36, "grains'_slide_from_the_start_A": 0.01, "largest_change_in_a_distance_under_3.5_A_from_the_start_A": 0.16, "guest's_Bader_charge_e": -1.68}, "notes_on_the_results": {"doubts": ["In r²SCAN and PBEsol and LAK and PBEsol+SOC this cell or the clean one lacks the second, refined self-consistent run, so their difference is less sure.", "In the transmission's longer slab r²SCAN leaves a force of 0.11 eV/Å on a relaxed atom."]}}], "the_boundary": {"about": "In r²SCAN, for the clean boundary in the periodic bicrystal. A bond joins atoms within 3.83 Å. An atom is disturbed if its neighbours lie, as a root mean square, over a tenth of the shortest bond from their places in either grain.", "lattice_constants_A": [3.169, 3.169, 3.169], "energy_J_m2": 0.831, "excess_volume_A3_per_A2": 0.09, "repeat's_area_A2": 12.3, "the_boundary's_plane_is": "a mirror", "disturbed_atoms_per_nm2": 24.4, "net_bonds_missing_per_nm2": 8.1, "shortest_distances_A": {"bicrystal": {"W–W": 2.72}, "bulk": {"W–W": 2.74}}}, "structure_at_8.13_guests_per_nm2": {"guest's_place_among_the_atoms_between_counted_from_0": 8, "repeat_in_the_plane_A": [[4.4816, 0.0, 0.0], [0.0, 2.7444, 0.0]], "lower_crystal": {"fills_the_heights_below_A": 3.281, "vectors_A": [[0.0, 2.7444, 0.0], [-4.4816, 0.0, 0.0], [2.2408, -0.9148, 1.2937]], "atoms_A": [["W", 2.238, 1.38, 6.515]]}, "atoms_between_A": [["W", 2.238, 0.476, 3.925], ["W", -0.002, 2.297, 5.223], ["W", 2.238, 1.387, 6.509], ["W", -0.002, 0.463, 7.815], ["W", 2.238, 2.302, 9.089], ["W", -0.002, 1.391, 10.421], ["W", 2.238, 0.521, 11.651], ["W", -0.002, 2.004, 13.212], ["C", 2.238, 1.892, 13.212], ["W", 2.238, 0.52, 14.773], ["W", -0.002, 1.391, 16.003], ["W", 2.238, 2.302, 17.335], ["W", -0.002, 0.463, 18.61], ["W", 2.238, 1.386, 19.915], ["W", -0.002, 2.295, 21.201], ["W", 2.238, 0.474, 22.499]], "upper_crystal": {"fills_the_heights_above_A": 23.143, "vectors_A": [[0.0, -2.7444, 0.0], [4.4816, 0.0, 0.0], [-2.2408, 0.9148, 1.2937]], "atoms_A": [["W", 2.238, 1.379, 19.909]]}}, "run_times": ["r²SCAN relaxation between two leads, in our DFT code, 2 runs (25 to 26 atoms): 31 to 129 s each on 16 vCPUs (AMD EPYC, Intel Xeon).", "r²SCAN relaxation of a bicrystal and its third vector, in our DFT code, 2 runs (120 to 121 atoms): 101 to 103 s each on 32 vCPUs (AMD EPYC, Intel Xeon).", "r²SCAN relaxation between two leads, in our DFT code, 2 runs (76 to 151 atoms): 83 to 248 s each on 32 vCPUs (AMD EPYC, Intel Xeon).", "r²SCAN transmission in our DFT code, 2 runs (118 to 235 atoms): 3,486 to 6,453 s each on 32 vCPUs (AMD EPYC).", "PBEsol transmission in our DFT code, 2 runs (118 to 235 atoms): 1,704 to 15,515 s each on 32 vCPUs (AMD EPYC, Intel Xeon).", "LAK transmission in our DFT code, 2 runs (118 to 235 atoms): 6,225 to 21,290 s each on 32 vCPUs (AMD EPYC, Intel Xeon).", "PBEsol+SOC transmission in our DFT code, 2 runs (118 to 235 atoms): 818 to 2,840 s each on one H100.", "r²SCAN transmission in our DFT code, 2 runs (39 to 40 atoms): 513 to 1,289 s each on 16 vCPUs (AMD EPYC, Intel Xeon).", "PBEsol transmission in our DFT code, 2 runs (39 to 40 atoms): 730 to 2,172 s each on 16 vCPUs (Intel Xeon).", "LAK transmission in our DFT code, 2 runs (39 to 40 atoms): 623 to 2,738 s each on 16 vCPUs (AMD EPYC 9755, Intel Xeon).", "PBEsol+SOC transmission in our DFT code, 2 runs (39 to 40 atoms): 721 to 2,152 s each on 32 vCPUs (AMD EPYC).", "r²SCAN relaxation of a bicrystal and its third vector, in our DFT code, 4 runs (20 to 61 atoms): 28 to 204 s each on 16 vCPUs (AMD EPYC, Intel Xeon)."]}